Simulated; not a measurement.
{"step": "SiBrI3* → SiI3* + Br*", "face": "tetragonal MoSi₂(110)", "about": "Part of a network of reactions for the thermal atomic layer deposition of MoSi2 on itself. The slab was cut from the crystal at rev-vdW-DF2's lattice (a = 3.215, c = 7.867 Å), and is 6.8 Å thick, with its lowest 50% of atoms held and Mo and Si outermost. In rev-vdW-DF2 its surface energy is 8% above that of the lowest face that was tried, (112), at chemical potentials midway between those of the film's equilibria with its two neighbouring solids. In rev-vdW-DF2's tests of this slab with Cl, CO and an adatom, a finer k-mesh than the energies' moved an energy of adsorption by up to 0.005 eV (0.2%), a wider cell (where the site was the same) by 0.007 eV (0.3%), and more held layers by 0.04 eV (2.1%), where the percentages are of those energies' mean size. The film is taken to be this form of the crystal, though it may grow in another, or be amorphous.", "method": "Plane-wave PAW DFT in our DFT code. rev-vdW-DF2 made the structures and vibrations, from starts that learned potentials proposed, and r²SCAN+rVV10, optB88-vdW and RPBE are single points on those structures. optB88-vdW is close kin to rev-vdW-DF2, so their agreement shows little, and RPBE has no dispersion, so it binds large fragments too weakly. A star marks what is adsorbed. Each fragment is alone in its cell on a clean face, where a film that grows is crowded and rough. Energies are electronic, with no zero-point energy unless they say so. The slab is Mo28Si56, with its lowest 42 atoms held, in a cell of 1.25 nm² by 25 Å, with a dipole correction. Its k-mesh is 2×2 shifted for structures and 3×3 for energies, which are extrapolated from a Gaussian smearing of 0.2 eV. Each energy had a search for lower electronic states. rev-vdW-DF2's also tested for a magnet, and the other methods have spin only where it found one. Wavenumbers are with the slab held still, so by the reduced mass the stretch of a bond to one of its atoms is too low, by up to about half where that atom is much the lighter. Reactants and products are each at their lowest found, and apart, from runs that aren't among those timed here. For a metal complex that any cycle doses, a whole silane, H2, O2, O3 and N2O, that is only among the forms in which it lands from the gas. Free molecules and solids were relaxed in rev-vdW-DF2 too, in cells and meshes of their own, and each method has one cutoff for them and the slab. Atoms count as bonded within 1.22 times the sum of their covalent radii plus 0.1 Å, and hollows of different stacking aren't told apart.", "search": "The learned potential PET-MAD began 18 scans and 40 guesses with the bonds half made, and refined the lowest, which it also tried at 24 other places. Another learned potential climbed from 32 copies of the lowest tops. DFT tried 4 of the lowest paths, and a lower one may exist. Moves between sites and conformers are taken to be faster than the step. One calculator jumped between all these structures, which is the likely cause of any warning on its trajectory's energy.", "known_errors": ["Against 15 barriers of small molecules on Ru, Rh, Ir and NiAl, derived from measurements (three are those of functionals that match molecular beams, one of them RPBE), the mean absolute error was 0.41 eV (46% of the mean size) in rev-vdW-DF2, 0.50 (55%) in r²SCAN+rVV10, 0.35 (39%) in optB88-vdW and 0.16 (18%) in RPBE. On average rev-vdW-DF2 put the 7 from the gas 0.56 eV (77%) too low, the 5 splittings on the surface 0.29 eV (31%) too low and the 3 recombinations 0.28 eV (22%) too high. In rev-vdW-DF2, 29 differences between them of over 0.2 eV (0.87 on average) were 58% off, and 86% had the right sign. So rev-vdW-DF2 missed our pass mark (0.2 eV and 25%, with differences under 50% off and 85% right in sign). RPBE met it. Trends between faces are barely tested. No measured case had a halogen, a precursor or a large ligand, or was on Mo or a silicide.", "A random 162 steps were searched again on PET-MAD alone, about three times as hard and from another seed. In rev-vdW-DF2 its top was over 0.1 eV lower (about 14% of a typical barrier) in 24, and that much higher in 11. Only 10 of the lower ones were converged saddles that lead to the products, and those were at most 0.5 eV lower.", "As a test of the program alone, VASP made r²SCAN+rVV10 single points on the same structures for 1099 steps of smaller fragments without spin. Its barriers differed from our DFT code's by a mean 0.004 eV (0.6% of their mean size), and by at most 0.03."], "outcome": "The top is a saddle that was converged on DFT's forces, with a negative curvature along its mode. DFT relaxations from its two sides gave the structures before and after it. Those could stop at 0.05 eV/Å, so either may be a shelf and no true minimum.", "top_above_the_reactants_eV": {"rev-vdW-DF2": 0.37, "r²SCAN+rVV10": 0.4, "optB88-vdW": 0.36, "RPBE": 0.33, "range": "0.07 eV, 19% of their mean size (0.04 eV without RPBE)"}, "top_above_the_free_molecule_eV": {"rev-vdW-DF2": -2.81, "r²SCAN+rVV10": -2.64, "optB88-vdW": -2.83, "RPBE": -1.12, "range": "1.71 eV, 73% of their mean size (0.19 eV without RPBE)", "signs": "agree"}, "reaction_energy_eV": {"rev-vdW-DF2": -0.66, "r²SCAN+rVV10": -0.69, "optB88-vdW": -0.64, "RPBE": -0.7, "range": "0.06 eV, 9% of their mean size (0.05 eV without RPBE)", "signs": "agree"}, "rates": {"about": "By transition-state theory, at kT/h over the highest in free energy of the top and the two sides, with no tunnelling, diffusion or count of equivalent paths. Where two fragments meet, a constant is per site, and is to be multiplied by both coverages. The adsorbate's atoms vibrate harmonically on a rigid slab, with imaginary modes and those under 50 cm⁻¹ raised to that, which understates the entropy of what is loosely bound.", "°C": [200, 300, 400], "forward": {"rev-vdW-DF2_zero_point_change_to_the_top_eV": -0.01, "rev-vdW-DF2_prefactor_over_the_top_at_300_°C_per_s": "3.1e+12", "log10_rate_constant_per_s": {"rev-vdW-DF2": [8.6, 9.3, 9.7], "r²SCAN+rVV10": [8.3, 9.0, 9.5], "optB88-vdW": [8.7, 9.4, 9.9], "RPBE": [9.0, 9.6, 10.0], "range": [0.7, 0.6, 0.5], "range_without_RPBE": [0.4, 0.4, 0.4]}}, "backward": {"rev-vdW-DF2_zero_point_change_to_the_top_eV": 0.0, "rev-vdW-DF2_prefactor_over_the_top_at_300_°C_per_s": "1.3e+12", "log10_rate_constant_per_s": {"rev-vdW-DF2": [1.0, 3.0, 4.3], "r²SCAN+rVV10": [0.4, 2.5, 3.9], "optB88-vdW": [1.5, 3.4, 4.7], "RPBE": [1.1, 3.0, 4.3], "range": [1.1, 0.9, 0.8], "range_without_RPBE": [1.1, 0.9, 0.8]}}, "from_the_gas": {"about": "Of an ideal gas that is trapped at every collision, and then either leaves or takes this step, on 15 sites a nm².", "collisions_per_site_and_s_at_10_Pa": [3700.0, 3300.0, 3100.0], "log10_chance_per_collision": {"rev-vdW-DF2": [0.0, 0.0, 0.0], "r²SCAN+rVV10": [0.0, 0.0, 0.0], "optB88-vdW": [0.0, 0.0, 0.0], "RPBE": [0.0, 0.0, 0.0], "range": [0.0, 0.0, 0.0], "range_without_RPBE": [0.0, 0.0, 0.0]}}}, "in_rev-vdW-DF2": {"apart": {"SiBrI3*": "Si to 1 Si; I to 1 Mo (×3)", "Br*": "Br to 1 Mo", "SiI3*": "I to 1 Mo (×2); Si to 1 Mo and 1 Si"}, "along_the_path": {"before": {"eV_against_the_top_on_the_structures_mesh": -0.24, "parting_Br1–Si2_Å": 2.53, "bonded": "Br to 1 Mo; Si to 1 Si; I to 1 Mo (×2)"}, "top": {"eV_against_the_top_on_the_structures_mesh": 0.0, "parting_Br1–Si2_Å": 3.62, "bonded": "Br to 1 Mo; Si to 1 Si; I to 1 Mo (×2)"}, "after": {"eV_against_the_top_on_the_structures_mesh": -0.04, "parting_Br1–Si2_Å": 3.89, "bonded": "Br to 1 Mo and 1 Si; Si to 1 Si; I to 1 Mo (×2)"}}, "at_the_top": {"bonds_to_the_slab_Å": {"Br1–Mo(s)": [2.65], "Si2–Si(s)": [2.53], "I4–Mo(s)": [2.86], "I5–Mo(s)": [2.86]}, "own_bonds_Å": {"Si2–I3": 2.52, "Si2–I4": 2.64, "Si2–I5": 2.64}, "bader_charge_e": -0.8, "bader_charges_e": {"Br1": -0.53, "Si2": 0.78, "I3": -0.37, "I4": -0.34, "I5": -0.34}, "work_function_eV": {"clean": 4.45, "with_it": 4.89}, "d_band_centre_of_the_bonded_atoms_when_clean_eV": -0.11, "largest_move_of_a_slab_atom_Å": 0.19, "wavenumbers_cm-1": "25i 23 31 32 41 54 64 70 88 102 105 150 230 265 326", "structure_Å": "Br1 0.00 0.00 2.46; Si2 -3.54 0.69 2.71; I3 -2.64 0.54 5.06; I4 -4.59 3.11 2.79; I5 -5.38 -1.20 2.80; Mo(s) -0.89 0.19 -0.03; Si(s) -3.50 0.68 0.18; Mo(s) -4.40 3.17 -0.07; Mo(s) -5.26 -1.29 -0.06"}}, "run_times": ["a search for a fragment's poses with the learned potential PET-MAD (89 atoms): 644 s on 16 vCPUs (AMD EPYC).", "a search for a step's saddles with the learned potential PET-MAD (89 atoms): 844 s on 16 vCPUs (Intel Xeon).", "rev-vdW-DF2 search for a saddle and its ends in our DFT code, with the learned potential PET-MAD choosing the steps, 2 runs (89 atoms): 1,090 to 1,308 s each on 16 vCPUs (AMD EPYC, Intel Xeon).", "rev-vdW-DF2 relaxation of a slab in our DFT code (84 atoms): 23 s on 16 vCPUs (AMD EPYC).", "rev-vdW-DF2 single point on a slab in our DFT code, with a search for lower electronic states, 3 runs (84 to 89 atoms): 23 to 313 s each on 16 vCPUs (AMD EPYC).", "r²SCAN+rVV10 single point on a slab in our DFT code, with a search for lower electronic states, 2 runs (84 to 89 atoms): 89 to 106 s each on 16 vCPUs (AMD EPYC).", "optB88-vdW single point on a slab in our DFT code, with a search for lower electronic states, 2 runs (84 to 89 atoms): 34 to 60 s each on 16 vCPUs (AMD EPYC, Intel Xeon).", "RPBE single point on a slab in our DFT code, with a search for lower electronic states, 2 runs (84 to 89 atoms): 37 to 65 s each on 16 vCPUs (AMD EPYC, Intel Xeon).", "searches for saddles and their ends with a learned potential, and not DFT (89 atoms): 21 s on one shared H100.", "rev-vdW-DF2 force constants of an adsorbate by finite differences in our DFT code (89 atoms): 521 s on 16 vCPUs (Intel Xeon)."]}